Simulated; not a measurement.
{"formula": "La2YTaO7", "space_group": "Cmcm", "property": "spin–orbit splittings at the band edges", "method": {"name": "r²SCAN with spin–orbit coupling", "program": "dft", "known_error": "In our tests on 11 semiconductors with no atom heavier than tellurium, r²SCAN's split-off energies were typically 5% under the measured ones (in Carrier and Wei, arXiv:cond-mat/0403409), while its gaps are usually too narrow, and its spin splittings have had only one test against measurement (Sakano et al., arXiv:1205.3005)."}, "notes": ["The bands, and so the gap, were made self-consistent with spin–orbit coupling, with no atom moved.", "The crystal has an inversion, which with time reversal keeps every level twofold, so no band's spins are split.", "Coordinates of k are in the reciprocal axes of the conventional cell.", "The remaining notes are on the crystal's structure and ground state.", "In a wide-gap oxide of Ti, V, Nb, Ta, Mo or W, the gap in r²SCAN is typically 0 to 15% below the measured edge of absorption, by our tests."], "values": {"r²SCAN_gap_without_the_coupling_eV": 3.95, "r²SCAN_gap_with_the_coupling_eV": 3.85, "valence_top_at": "near k = (0, 0.92, 0)", "conduction_bottom_at": "Γ", "valence_spin_splitting_meV": 0, "valence_spin_splitting_coefficient_α_eV_Å": 0, "conduction_spin_splitting_meV": 0, "conduction_spin_splitting_coefficient_α_eV_Å": 0}, "structure": {"cell": {"a": 7.59, "b": 11.022, "c": 7.685}, "sites": [["La", "8g", 0.2345, 0.2666, 0.25], ["Y", "4a", 0, 0, 0], ["Ta", "4b", 0, 0.5, 0], ["O", "4c", 0, 0.1272, 0.25], ["O", "4c", 0, 0.4479, 0.25], ["O", "4c", 0, 0.88, 0.25], ["O", "16h", 0.1932, 0.3803, 0.5274]], "relaxed_in": "r²SCAN", "starting_structure": "a guess, made by putting other elements into another crystal's structure, and relaxing or resizing it with learned potentials"}, "ground_state": {"method": "r²SCAN", "program": "dft", "energy_above_hull_meV_per_atom": 79, "magnetic_order": "none"}, "notes_on_the_results": {"notes": ["Without the coupling, neither edge is a threefold level that lies clear of the other bands, so no split-off energy is given."]}, "run_times": {"this_property": ["r²SCAN+SOC single point with band energies (22 atoms, 36 k-points, with a search for the band edges over many further k-points): 25 s on 16 vCPUs (AMD EPYC)."]}}